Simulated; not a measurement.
{"material": "Hf2Ni", "space_group": "I4/mcm (140)", "method": "Plane-wave PAW DFT in our DFT code, on a perfect, fully ordered crystal, which may really be disordered, or stable only at another pressure or temperature. The main method, r²SCAN, relaxed it at 0 K within its space group, and searched its primitive cell for a lower electronic or magnetic state. Its Fermi surface is in r²SCAN, PBEsol, LAK (the meta-GGA of Lebeda, Aschebrock and Kümmel), HSE06 and r²SCAN with spin–orbit coupling, all from that structure and any moments, with no further search. Spin–orbit coupling is left out unless it's named. The interpolated bands were cut into sheets at a row of energies, for a thermal mean at 295 K, and Chambers's formula was summed over the electrons' semiclassical orbits on them, without magnetic breakdown. Except in any section on phonons, the scattering isn't calculated. Every state is assumed to have either the same mean free path λ or the same relaxation time, whose size then cancels from the weak-field Hall coefficient. In r²SCAN, PBEsol, LAK, HSE06 and r²SCAN with spin–orbit coupling the sheets are the program's coarser ones, since the run with the usual ones failed. The Hall tensors for assumed scattering in r²SCAN, PBEsol, LAK, HSE06 and r²SCAN with spin–orbit coupling, at 295 K, and any bands' parts of them, come instead from further runs, in which our own code summed the weak-field limit of Chambers's formula over the sheets' triangles, with no orbits. Those sheets were cut at the usual accuracy, though in r²SCAN, PBEsol, LAK, HSE06 and r²SCAN with spin–orbit coupling without the program's optional refinement.", "definitions": "The Hall tensor R is that of E = (R B) × J, and is negative for electrons. Its mean is a third of its trace. The Hall density is 1/|eR|, from that mean, and counts the carriers only for a single round pocket. ρλ is the resistivity times an equal path, and its mean is that of the mean conductivity. The Hall mobility is the size of the mean R over the mean resistivity, so in an anisotropic metal it mixes directions. It's left out where the anisotropy is extreme, or puts it above the mobility for every choice of axes. The ballistic conductance is per area of the named plane. x lies along a, y in the plane of a and b, and z at right angles to both.", "tests": "Our tests, as shares of a Hall tensor's largest component (or of 0.5e-10 m³/C, if that is more), for assumed scattering: in the main method, finer meshes and sheets moved about 4,000 metals' tensors at 0 K by a median 0.3%, about one in 100 by over 10%, and the worst by 56%. Our own sum over the triangles stands in for the orbits where the usual sheets failed, where ρλ differs over tenfold between directions, or where the tensors at 0 and 295 K lie very far apart. In PBEsol, VASP with BoltzTraP2 repeated 131 cells of up to 8 atoms within a median 2.5% for equal paths and 5% for equal times, though a tenth were over about 20% off, and the worst 73%. The finer settings moved the mean transverse magnetoresistance at 100 T nm by a median 0.3% of itself and up to 20%, where it's over 0.001%. HSE06's k-mesh is twice as coarse as the others', and neither it nor the phonons' meshes were tested.", "lab_check": "Our Hall coefficients missed their lab check, which was fixed beforehand for equal paths. In 15 nonmagnetic compounds at room temperature, two of them silicides and none an aluminide, the main method's differed from the measured ones by a median 59%, with one sign wrong, and 5 of 14 elements' signs were wrong too. For equal times the compounds' differed by 57%, with no sign wrong. With the phonons' own scattering they differed by 39%, with no sign wrong, in the 14 that gave a value. Most of the measurements are of films or were read off figures, and three doubtful ones were left out. Other studies of three of our worst misses, which we looked for only afterwards, differ from those used by up to tenfold and lie nearer to ours, so these figures may overstate our errors up to twofold.", "series": ["The Hf–Ni system: Hall coefficients", "Crystals in I4/mcm with 2 Ni and 4 X in the primitive cell: Hall coefficients", "Crystals in I4/mcm with 4 Hf and 2 X in the primitive cell: Hall coefficients"], "doubts": ["Some of these results are doubtful; see the notes after them."], "with_the_phonons'_scattering": {"method": "The linearised Boltzmann equation was solved at 295 K, at each functional's own 0 K lattice and without spin–orbit coupling, with harmonic phonons and their couplings from density-functional perturbation theory. It leaves out thermal expansion, anharmonicity, defects and all other scattering. The mean free path is ρλ over the resistivity, averaged over three axes.", "by_method": {"r²SCAN": {"Hall_coefficient_1e-10_m3_C": {"field along a": 6.45, "field along c": 4.97, "mean": 5.96}, "resistivity_uohm_cm": {"along a": 120.0, "along c": 76.4, "mean": 101.0}, "mean_free_path_nm": 2.83, "Hall_mobility_cm2_V_s": 5.9, "cell_lengths_A": [6.375, 6.375, 5.233]}}, "the_resistivity's_lab_check": "This method missed its lab check. At room temperature the main method differed from the measured phonon-limited resistivities of 10 compounds by a factor of 1.6 on average (7 too low). Studies of one compound can differ by 70%. It differed from 16 less certain values, most of which include defects' resistance, by a factor of 1.9 on average (15 too low)."}, "Hall_coefficient_at_295_K_for_assumed_scattering_1e-10_m3_C": {"r²SCAN": {"equal_mean_free_paths": {"field along a": 3.81, "field along c": 9.51, "mean": 5.71}, "equal_relaxation_times": {"field along a": 1.31, "field along c": -1.24, "mean": 0.459}}, "PBEsol": {"equal_mean_free_paths": {"field along a": 3.1, "field along c": 6.29, "mean": 4.17}, "equal_relaxation_times": {"field along a": -0.835, "field along c": -2.89, "mean": -1.52}}, "LAK": {"equal_mean_free_paths": {"field along a": 6.03, "field along c": 10.1, "mean": 7.38}, "equal_relaxation_times": {"field along a": 5.63, "field along c": 4.3, "mean": 5.18}}, "HSE06": {"equal_mean_free_paths": {"field along a": 6.21, "field along c": 5.37, "mean": 5.93}, "equal_relaxation_times": {"field along a": 4.87, "field along c": 0.459, "mean": 3.4}}, "r²SCAN with spin–orbit coupling": {"equal_mean_free_paths": {"field along a": -3.36, "field along c": 15.4, "mean": 2.9}, "equal_relaxation_times": {"field along a": -3.96, "field along c": -0.65, "mean": -2.86}}}, "its_mean_for_equal_paths": {"sign": "All 5 methods with a value have it positive, though they share that assumption.", "range_across_methods_1e-10_m3_C": 4.48, "as_percent_of_their_mean_size": 86.0, "equal_times_give_the_opposite_sign_in": ["PBEsol", "r²SCAN with spin–orbit coupling"]}, "from_that_mean": {"r²SCAN": {"sign": "as of holes", "Hall_density_1e22_per_cm3": 1.09, "Hall_density_per_atom": 0.194, "Hall_mobility_for_each_nm_of_path_cm2_V_s": 1.97}, "LAK": {"sign": "as of holes", "Hall_density_1e22_per_cm3": 0.845, "Hall_density_per_atom": 0.15, "Hall_mobility_for_each_nm_of_path_cm2_V_s": 2.28}, "HSE06": {"sign": "as of holes", "Hall_density_1e22_per_cm3": 1.05, "Hall_density_per_atom": 0.186, "Hall_mobility_for_each_nm_of_path_cm2_V_s": 1.81}}, "by_band_in_r²SCAN_for_equal_paths": {"about": "The bands near the Fermi level, upwards in energy, but for those with next to no part. Two that a screw axis sticks together on a face of the zone count as one.", "bands": [{"percent_of_the_conductivity": 0.1, "part_of_the_mean_Hall_coefficient_1e-10_m3_C": 0.154}, {"percent_of_the_conductivity": 3.9, "part_of_the_mean_Hall_coefficient_1e-10_m3_C": 2.53}, {"percent_of_the_conductivity": 49.7, "part_of_the_mean_Hall_coefficient_1e-10_m3_C": 15.3}, {"percent_of_the_conductivity": 46.1, "part_of_the_mean_Hall_coefficient_1e-10_m3_C": -12.1}, {"percent_of_the_conductivity": 0.1, "part_of_the_mean_Hall_coefficient_1e-10_m3_C": -0.122}]}, "magnetoresistance": {"about": "The rise of the resistivity in a field, in % and to no finer than 0.001, for equal paths. It depends only on the field times the path. A mean is over fields and currents along x, y and z. These values have no lab check.", "transverse_mean": {"r²SCAN": {"100 T nm": 4.4, "1000 T nm": 120.0}, "PBEsol": {"100 T nm": 4.5, "1000 T nm": 120.0}, "LAK": {"100 T nm": 4.6, "1000 T nm": 120.0}, "HSE06": {"100 T nm": 3.8, "1000 T nm": 110.0}, "r²SCAN with spin–orbit coupling": {"100 T nm": 4.0, "1000 T nm": 130.0}}, "longitudinal_mean": {"r²SCAN": {"100 T nm": 2.3, "1000 T nm": 40.0}, "PBEsol": {"100 T nm": 2.4, "1000 T nm": 42.0}, "LAK": {"100 T nm": 2.5, "1000 T nm": 40.0}, "HSE06": {"100 T nm": 1.9, "1000 T nm": 34.0}, "r²SCAN with spin–orbit coupling": {"100 T nm": 1.8, "1000 T nm": 37.0}}, "in_r²SCAN_at_100_T_nm": {"field along x": {"current along x": 2.8, "current along y": 5.1, "current along z": 4.2}, "field along y": {"current along x": 5.1, "current along y": 2.8, "current along z": 4.2}, "field along z": {"current along x": 3.9, "current along y": 3.9, "current along z": 1.3}}}, "Fermi_surface": {"r²SCAN": {"rho_lambda_1e-16_ohm_m2": {"along a": 32.5, "along c": 23.8, "mean": 28.9}, "mean_speed_1e5_m_s": 2.42, "ballistic_conductance_1e15_S_m2": {"(001)": 0.289, "(100)": 0.244, "(110)": 0.227, "(101)": 0.275, "(111)": 0.264}}, "PBEsol": {"rho_lambda_1e-16_ohm_m2": {"along a": 23.8, "along c": 19.1, "mean": 22.0}, "mean_speed_1e5_m_s": 2.03, "ballistic_conductance_1e15_S_m2": {"(001)": 0.367, "(100)": 0.327, "(110)": 0.313, "(101)": 0.357, "(111)": 0.346}}, "LAK": {"rho_lambda_1e-16_ohm_m2": {"along a": 38.6, "along c": 24.5, "mean": 32.4}, "mean_speed_1e5_m_s": 2.59, "ballistic_conductance_1e15_S_m2": {"(001)": 0.27, "(100)": 0.209, "(110)": 0.196, "(101)": 0.252, "(111)": 0.24}}, "HSE06": {"rho_lambda_1e-16_ohm_m2": {"along a": 39.7, "along c": 24.2, "mean": 32.7}, "mean_speed_1e5_m_s": 3.1, "ballistic_conductance_1e15_S_m2": {"(001)": 0.274, "(100)": 0.206, "(110)": 0.193, "(101)": 0.25, "(111)": 0.238}}, "r²SCAN with spin–orbit coupling": {"rho_lambda_1e-16_ohm_m2": {"along a": 43.1, "along c": 31.2, "mean": 38.2}, "mean_speed_1e5_m_s": 2.04, "ballistic_conductance_1e15_S_m2": {"(001)": 0.218, "(100)": 0.183, "(110)": 0.172, "(101)": 0.209, "(111)": 0.2}}}, "at_0_K": {"Hall_coefficient_1e-10_m3_C": {"r²SCAN": {"equal_mean_free_paths": {"field along a": 4.28, "field along c": 8.77, "mean": 5.78}, "equal_relaxation_times": {"field along a": 2.64, "field along c": -0.427, "mean": 1.62}}}, "largest_change_of_a_component_with_finer_meshes_and_sheets_in_r²SCAN": {"equal_mean_free_paths": {"1e-10_m3_C": 0.021, "percent_of_the_largest_component": 0.2}, "equal_relaxation_times": {"1e-10_m3_C": 0.013, "percent_of_the_largest_component": 0.5}}}, "copper_calculated_likewise": {"Hall_coefficient_at_295_K_1e-10_m3_C": {"with_the_phonons'_scattering": {"r²SCAN": -0.399, "PBEsol": -0.389, "RPBE": -0.477}, "equal_mean_free_paths": {"r²SCAN": -0.357, "PBEsol": -0.358, "LAK": -0.35, "HSE06": -0.375}, "equal_relaxation_times": {"r²SCAN": -0.452, "PBEsol": -0.453, "LAK": -0.444, "HSE06": -0.472}}, "transverse_magnetoresistance_at_100_T_nm_percent": {"r²SCAN": 0.027, "PBEsol": 0.027, "LAK": 0.027, "HSE06": 0.028}}, "structure_in_r²SCAN": {"conventional_cell": {"lengths_A": [6.3748, 6.3748, 5.233], "angles_deg": [90.0, 90.0, 90.0]}, "primitive_vectors_A": [[-3.1874, 3.1874, 2.6165], [3.1874, -3.1874, 2.6165], [3.1874, 3.1874, -2.6165]], "fractional_sites": [["Hf", 0.6651, 0.1651, 0.8301], ["Hf", 0.3349, 0.8349, 0.1699], ["Hf", 0.1651, 0.3349, 0.5], ["Hf", 0.8349, 0.6651, 0.5], ["Ni", 0.25, 0.25, 0.0], ["Ni", 0.75, 0.75, 0.0]]}, "notes_on_the_results": {"doubts": ["In HSE06 the program warned of a possible lower state, with a gap or unpaired spins, though true metals can get that warning too. None was searched for.", "For a field along at least one axis, the Hall coefficient's sign depends on the scattering.", "In r²SCAN its bands' parts of the mean Hall coefficient for equal paths nearly cancel, so unequal scattering could change even its sign."]}, "run_times": ["r²SCAN relaxation of the crystal, with a search for lower electronic states, in our DFT code (6 atoms): 722 s on 32 vCPUs (AMD EPYC 9755).", "r²SCAN Fermi sheets at 295 K, with their orbits in a magnetic field, in our DFT code, in which at least one calculation stopped for want of memory: 65 s on 16 vCPUs (AMD EPYC 9755).", "r²SCAN Fermi sheets at 295 K, with their orbits in a magnetic field, in our DFT code (6 atoms): 65 s on 16 vCPUs (AMD EPYC).", "r²SCAN Fermi sheets at 0 K, with their orbits in a magnetic field, in our DFT code, 2 runs (6 atoms): 29 to 129 s each on 16 vCPUs (AMD EPYC 9755, Intel Xeon).", "PBEsol Fermi sheets at 295 K, with their orbits in a magnetic field, in our DFT code, in which at least one calculation stopped for want of memory: 48 s on 16 vCPUs (AMD EPYC 9755).", "PBEsol Fermi sheets at 295 K, with their orbits in a magnetic field, in our DFT code (6 atoms): 96 s on 16 vCPUs (AMD EPYC).", "LAK Fermi sheets at 295 K, with their orbits in a magnetic field, in our DFT code, in which at least one calculation stopped for want of memory: 67 s on 16 vCPUs (AMD EPYC).", "LAK Fermi sheets at 295 K, with their orbits in a magnetic field, in our DFT code (6 atoms): 71 s on 16 vCPUs (AMD EPYC 9755).", "HSE06 Fermi sheets at 295 K, with their orbits in a magnetic field, in our DFT code, in which at least one calculation stopped for want of memory: 89 s on 16 vCPUs (AMD EPYC).", "HSE06 Fermi sheets at 295 K, with their orbits in a magnetic field, in our DFT code (6 atoms): 90 s on 16 vCPUs (Intel Xeon).", "r²SCAN with spin–orbit coupling Fermi sheets at 295 K, with their orbits in a magnetic field, in our DFT code, in which at least one calculation stopped for want of memory: 214 s on 16 vCPUs (AMD EPYC 9755).", "r²SCAN with spin–orbit coupling Fermi sheets at 295 K, with their orbits in a magnetic field, in our DFT code (6 atoms): 109 s on 16 vCPUs (AMD EPYC 9755).", "r²SCAN phonons and their Hall coefficient, in our DFT code (6 atoms): 7,418 s on 32 vCPUs (AMD EPYC 9755).", "r²SCAN Fermi sheets at 295 K, for the sum over their triangles, in our DFT code (6 atoms): 42 s on 16 vCPUs (AMD EPYC).", "PBEsol Fermi sheets at 295 K, for the sum over their triangles, in our DFT code, in which at least one calculation stopped for want of memory: 47 s on 16 vCPUs (AMD EPYC).", "PBEsol Fermi sheets at 295 K, for the sum over their triangles, in our DFT code (6 atoms): 135 s on 32 vCPUs (AMD EPYC).", "LAK Fermi sheets at 295 K, for the sum over their triangles, in our DFT code (6 atoms): 139 s on 16 vCPUs (Intel Xeon).", "HSE06 Fermi sheets at 295 K, for the sum over their triangles, in our DFT code (6 atoms): 91 s on 16 vCPUs (Intel Xeon).", "r²SCAN with spin–orbit coupling Fermi sheets at 295 K, for the sum over their triangles, in our DFT code (6 atoms): 82 s on 16 vCPUs (AMD EPYC)."]}